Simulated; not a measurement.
{"formula": "CaLa2Bi9", "space_group": "P4/mmm", "property": "relaxed structure and formation energy", "method": {"name": "r²SCAN+rVV10", "program": "our DFT code"}, "notes": ["A learned potential took the relaxation's first steps, and DFT finished it. No distortion of lower symmetry was looked for, except any that an order of spins or orbitals brings, so the crystal may be unstable against one.", "The values with spin–orbit coupling rest on a further run, with no atom moved. All the others leave it out. In our tests on six compounds, our DFT code and VASP differed by 0.01 eV per atom on average in the coupling's effect on the formation energy.", "The hull is built from a list of measured and predicted phases of these elements, in the same method. Most of those were relaxed by a learned potential and then loosely by DFT, which in a few left the potential's cell as it was.", "Without spin–orbit coupling, which lowers free atoms of Tl, Pb, Bi and Po, the cohesive energy is too high.", "The states at the Fermi level are averaged over about 0.1 eV.", "A label such as Bi1 counts that element's sites, in the structure's order.", "The formation energy is relative to fcc Ca, double hcp La and rhombohedral Bi.", "Our list of phases has no other structure of this formula, so none was compared."], "caution": "Some of these results are doubtful; see the notes after them.", "values": {"formation_energy_eV_per_atom": -0.569, "energy_above_hull_meV_per_atom": 35, "cohesive_energy_eV_per_atom": 3.37, "band_gap_eV": 0.0, "states_at_fermi_level_per_eV_per_atom": 0.53, "unenhanced_sommerfeld_coefficient_mJ_per_K2_per_mol_of_atoms": 1.25, "density_g_per_cm3": 9.94, "volume_Å3_per_atom": 30.6, "magnetic_order": "none", "formation_energy_with_spin_orbit_eV_per_atom": -0.553, "band_gap_with_spin_orbit_eV": 0.0, "states_at_fermi_level_with_spin_orbit_per_eV_per_atom": 0.69, "dimensions_of_bonding": 3, "is_polar": false, "nearest_neighbours_Å": {"Bi–Bi": 3.49, "Ca–Bi": 3.49, "La–Bi": 3.49}, "neighbours": {"Ca": "12 Bi at 3.49 Å [cuboctahedron]", "La": "12 Bi (4 at 3.49, 4 at 3.50 and 4 at 3.57 Å) [cuboctahedron]", "Bi1": "8 Bi at 3.49 Å and 4 Ca at 3.49 Å", "Bi2": "8 Bi (4 at 3.49 and 4 at 3.53 Å) and 4 La at 3.50 Å", "Bi3": "4 La at 3.49 Å and 8 Bi (4 at 3.53 and 4 at 3.54 Å) [cuboctahedron]", "Bi4": "2 Ca at 3.49 Å, 8 Bi (6 at 3.49 and 2 at 3.54 Å) and 2 La at 3.57 Å [cuboctahedron]"}, "lowest_mixture_of_other_formulas": [{"formula": "LaBi2", "space_group": "C2/m", "share_of_atoms": 0.5, "formation_energy_eV_per_atom": -0.887, "structure_is_from": "our own calculations"}, {"formula": "CaBi2", "space_group": "Cmcm", "share_of_atoms": 0.25, "formation_energy_eV_per_atom": -0.641, "structure_is_from": "the Materials Project"}, {"formula": "Bi", "share_of_atoms": 0.25}], "energy_above_that_mixture_meV_per_atom": 35}, "structure": {"cell": {"a": 4.94, "c": 15.048}, "sites": [["Ca", "1a", 0, 0, 0], ["La", "2g", 0, 0, 0.3354], ["Bi", "1c", 0.5, 0.5, 0], ["Bi", "2e", 0, 0.5, 0.5], ["Bi", "2h", 0.5, 0.5, 0.3323], ["Bi", "4i", 0, 0.5, 0.1638]], "relaxed_in": "r²SCAN+rVV10", "before_relaxation": {"source": "a calculated one from the Alexandria database", "space_group": "P4/mmm", "cell": {"a": 4.918, "c": 15.663}, "sites": [["Ca", "1a", 0, 0, 0], ["La", "2g", 0, 0, 0.3361], ["Bi", "1c", 0.5, 0.5, 0], ["Bi", "2e", 0, 0.5, 0.5], ["Bi", "2h", 0.5, 0.5, 0.3308], ["Bi", "4i", 0, 0.5, 0.1653]]}}, "notes_on_the_results": {"notes": ["The relaxed crystal is itself among the listed phases, one from Alexandria.", "No moments survive from a start with parallel spins.", "Spin–orbit coupling's change in the states at the Fermi level is so large that it may come from a sharp peak in the density of states, and is then unreliable."], "on_the_method": {"known_error": "On compounds with a large volume per atom in our tests, it missed measured formation enthalpies by 0.06 eV per atom and volumes by 1.7% on average. Its competing phases and elements may have used any of our builds. Put on one zero, their energies agreed within 0.13 meV per atom in nine of ten, but about one magnetic run in fifty ended in another state."}}, "run_times": {"relaxation_and_ground_state": ["The learned potential PET-MAD, first guess at the structure, which DFT may not use (12 atoms): 12 s on 4 vCPUs (AMD EPYC).", "Our DFT code, r²SCAN+rVV10 single point, 3 runs (12 atoms): from 14 s (100 k-points, light settings) to 23 s (100 k-points, spin-polarised, light settings) on 4 vCPUs (AMD EPYC), summing to 56 s.", "Our DFT code, r²SCAN+rVV10 single point (12 atoms, 256 k-points): 9 s on 16 vCPUs (AMD EPYC).", "Our DFT code, r²SCAN+rVV10 relaxation, 3 runs (12 atoms): from 11 s (128 k-points, 2 steps) to 25 s (128 k-points, 8 steps) on 16 vCPUs (AMD EPYC), summing to 57 s.", "Our DFT code, r²SCAN+rVV10 single point with band energies (12 atoms, 128 k-points, bands at 85 k-points): 16 s on 16 vCPUs (AMD EPYC).", "Our DFT code, r²SCAN+rVV10 single point with density of states (12 atoms, 50 k-points, 400-point k-mesh for the density of states): 12 s on 16 vCPUs (AMD EPYC).", "Our DFT code, r²SCAN+rVV10+SOC single point with density of states (12 atoms, 50 k-points, 400-point k-mesh for the density of states): 33 s on 16 vCPUs (AMD EPYC).", "Together these used 38 vCPU-minutes."]}}